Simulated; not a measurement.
{"formula": "MoAt3", "space_group": "P6_3/mcm", "property": "magnetocrystalline anisotropy and orbital moments", "method": {"name": "r²SCAN with spin–orbit coupling, in the projected form, by second variation, without the spins' canting", "program": "dft", "known_error": "On insulators with first-row d³ or high-spin d⁵ ions in our tests, it missed the measured anisotropy by up to 0.35 meV per magnetic atom. On eight of those in the DFT code, second variation missed by up to 0.13 meV, which was half of that crystal's measured value, and gave the wrong sign for one with a tiny anisotropy. r²SCAN has no unique form for spins that can tilt. On 60 random magnets with small cells, in the DFT code but with older PAW data and coarser k-meshes, the spin–orbit part in its multicollinear form, which we trust less, differed from the projected form's by a median of 21%, and had the other sign for 6."}, "notes": ["These values belong to the calculated collinear order, which may well not be the real one, and another order would have others.", "With so heavy an element, second variation can be a third off a self-consistent result.", "With 4d and 5d ions we have set three insulators against measurements, whose sizes are uncertain by a factor of two or three. For SrRu₂O₆ and NaOsO₃ r²SCAN gave the measured easy axis, but a smaller size, by up to about five times, or fifteen with canting left out. For (NH₄)₂ReF₆, with rubidium standing in for its ammonium, it gave about twice the size that a powder's susceptibility suggests, and the other sign.", "The anisotropy is for 0 K, and includes the dipolar energy. We haven't tested the orbital moments against measurements.", "The remaining notes are on the crystal's structure and ground state.", "Nearly all the compounds of At from which the hull is built are copies of like elements' compounds, so a missing competing phase is likelier than usual.", "Spin–orbit coupling, left out unless a result names it, is strong in At. In our r²SCAN tests it raised four astatides' formation energies by 0.2 eV per At atom, lowered KAtF₄'s by as much, and narrowed the astatides' gaps by up to 0.9 eV.", "Without a U, the gap in r²SCAN+rVV10 of a compound with moments on an open d shell can be several times too narrow.", "With spin–orbit coupling a gap in r²SCAN+rVV10 is usually too narrow, so it needn't be nearer the real one than the gap without.", "r²SCAN+rVV10 can choose the wrong magnetic order, or give one to a crystal that really has none."], "caution": "The crystal's structure or ground state is in some doubt; see the notes after the results.", "values": {"anisotropy_constant_MJ_per_m3": 1.59, "anisotropy_energy_meV_per_magnetic_atom": 1.5, "easy_axis": "c", "hard_axis": "b", "direction_is_clear_of_the_known_error": false, "orbital_moments_μB": {"spins along c": {"Mo": 0.256}, "spins along [210]": {"Mo": 0.17}}}, "structure": {"cell": {"a": 7.31, "c": 6.687}, "sites": [["Mo", "2b", 0, 0, 0], ["At", "6g", 0.3229, 0, 0.25]], "relaxed_in": "r²SCAN+rVV10", "starting_structure": "a guess, made by putting other elements into another crystal's structure, with its cell estimated from like compounds, by learned potentials and a fit to DFT's volumes"}, "ground_state": {"method": "r²SCAN+rVV10", "program": "dft", "energy_above_hull_meV_per_atom": 33, "magnetic_order": "antiferromagnetic"}, "notes_on_the_results": {"notes": ["In the calculated order, spins are opposed in all of the Mo–Mo pairs at 3.34 Å. The real crystal's pattern can be another.", "Spin–orbit coupling is added to the collinear state by second variation. In r²SCAN the spin moments within atomic spheres are Mo ±2.24 μB. Without spin–orbit coupling, and on a rough k-mesh, the gap is about 1.5 eV.", "The easiest direction comes out as c. Spins along [210] cost 1.53 meV per magnetic atom more, and along b, the hardest, 2.01. The barrier between the first two is K = 1.59 MJ/m³, to within about 0.01 from the k-points and their smearing. The order has less symmetry than the crystal, and this is for the domain whose spins are reversed by the shortest step along [110] and kept by that along b.", "In meV per magnetic atom, the energy along [210] less that along c is made of +1.56 from spin–orbit coupling in second variation and −0.02 from the dipolar fields between the atoms (without a sample's shape). Half the change in each element's spin–orbit energy is Mo −0.20, At +3.48. That splits what two elements cause together equally between them, and would add up to the first part if second order were exact. Here the shares add up to +3.28, which is far from it, so they are at best a rough guide to which element causes the anisotropy.", "Orbital moments are means over a site's atoms, projected on orthogonalised (Löwdin) atomic orbitals, in second variation, and positive where parallel to the atom's spin.", "The dipolar part is summed over the spin density of the run without spin–orbit coupling. It leaves out each atom's field on itself, taking an atom to be all the points that lie nearest to it. With touching spheres as the atoms, it would be −0.03 meV per magnetic atom, in place of −0.02.", "In its projected form, r²SCAN sees the spin density only along the direction that is being tested, so a tilt of the spins away from that direction has no exchange field. Symmetry lets the spins cant when they lie along some of these directions. The projected form leaves out the energy of that canting, which can exceed the whole anisotropy, and reverse its sign. Second variation in the multicollinear form, which includes canting but can also give an ion a false anisotropy, above all one of spin ½, would make the whole energy along [210] less that along c −1.52 meV per magnetic atom, in place of +1.53, and [210] the easiest direction.", "By the DFT code's own check, second variation's spin–orbit part may be off even in sign, through terms of higher order in the coupling or too coarse a k-mesh.", "The finest k-mesh has 144 points, with a smearing of 0.05 eV. The directions are compared by their free energies at that smearing. The PAW data and the cutoff, of 495 eV, are the defaults of the DFT code.", "The remaining notes are on the crystal's structure and ground state.", "The ground state's band edges weren't searched for again with spin–orbit coupling, so its gap with that may be too wide."]}, "run_times": {"this_property": ["r²SCAN single point (16 atoms, 18 k-points, spin-polarised): 16 s on 8 vCPUs (Intel Xeon).", "NumPy and SciPy, dipolar sum over the spin density: 10 s on 8 vCPUs (Intel Xeon).", "r²SCAN single point with force-theorem magnetic anisotropy, continued from the converged state, 3 runs (16 atoms, 18 k-points, spin-polarised): from 75 s to 4.5 min (144-point k-mesh for the non-self-consistent bands) on 8 vCPUs (Intel Xeon), summing to 9.3 min.", "Together these used 78 vCPU-minutes."]}}